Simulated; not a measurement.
{"material": "amorphous Mg₀.₇Si₀.₃O₁.₃ on GaN", "family": "amorphous insulators on GaN and silicon carbide", "design": {"channel": "GaN", "host": "Mg", "guest": "Si", "share": 0.3, "nitrogen": 0}, "what": "one cell of amorphous Mg₀.₇Si₀.₃O₁.₃", "formula": "Mg38O70Si16", "method": "Quenched from the melt with the learned potential PET-MAD, which also gave the vibrations, and relaxed with its cell in r²SCAN (our DFT code). The gap with vibrations is from one snapshot, so its difference from the gap at rest is noisy. A gap is at Γ. It passes over one filled level for every 20 anions, and up to as many empty ones that are spread over fewer than ten atoms. The optical permittivity is from r²SCAN in VASP.", "check_against_measurements": {"summary": "Barriers for holes were compared with 18 photoemission values from three groups, mostly of simple oxides on GaN. A change of insulator within one group's values was 0.63 eV off, against 1.03 eV for predicting no change, but among the metal oxides alone it was hardly better than predicting no change. Barriers for electrons failed the same check (1.6 eV off, no better than no change), and oxynitrides, the interface's own dipole and the other properties are unchecked.", "properties": {"barrier for holes": {"bar": "missed, with an error in a change of 0.63 eV, where 0.5 was allowed and predicting no change gives 1.03", "least_change_taken_as_resolved": "0.65 eV"}}, "failed": {"barrier for electrons": "an error in a change of 1.63 eV, against a bar of 0.50 and 1.60 for predicting no change"}}, "known_limit": "Against 12 measured cases on GaN and SiC, ten of this method's conduction edges were within about 0.8 eV, as often high as low. MgO's was about 3 eV too low, and that of an oxide of Al and Ti 1.5 eV too high. So a change in the barrier for electrons between insulators was no better than predicting none.", "caveats": ["By our own rule, a cell is partly crystallised if its cations' strongest Bragg peak is over half a perfect crystal's. Glassy ones have 0.15 to 0.4 of it, and some lie between.", "The hybrid's gaps of these glasses can miss those of real films by about 2 eV either way. Silica's is 9.9 eV against a measured 8.9 (Afanas'ev and Stesmans, 2000), and MgO's barriers on GaN are 2.3 eV for holes and 0.1 for electrons, against a measured 1.2 and 2.8 (Supardan and colleagues, 2019)."], "quench_ps": 14.4, "partly_crystallised": false, "density_g_cm3": 2.704, "optical_permittivity_zz": 2.533, "gap_ev": {"r2scan": 4.114, "hse06": 5.172, "dielectric_dependent_pbe0": 7.308, "dielectric_dependent_pbe0_with_vibrations": 7.143}, "cations": {"Mg": {"anions_around": 4.5, "median_bond_angstrom": 2.023}, "Si": {"anions_around": 4.0, "median_bond_angstrom": 1.631}}, "largest_force_left_ev_angstrom": 0.02, "structure_from_learned_potential": {"lattice_angstrom": [[11.548, 0.0, 0.0], [0.0, 11.548, 0.0], [0.0, 0.0, 11.548]], "sites_fractional": [["O", 0.9815, 0.5102, 0.2456], ["O", 0.2721, 0.6431, 0.4917], ["O", 0.3931, 0.5626, 0.7251], ["O", 0.3121, 0.2165, 0.4841], ["Mg", 0.9455, 0.0931, 0.7125], ["O", 0.0147, 0.1085, 0.1571], ["Mg", 0.6612, 0.1159, 0.5801], ["O", 0.8534, 0.3499, 0.3378], ["Mg", 0.2398, 0.4836, 0.7843], ["O", 0.3933, 0.4714, 0.2855], ["O", 0.5588, 0.596, 0.2061], ["O", 0.6531, 0.9468, 0.5298], ["Mg", 0.2611, 0.9692, 0.0122], ["O", 0.3038, 0.8162, 0.7231], ["Mg", 0.7371, 0.4435, 0.8551], ["O", 0.5735, 0.5276, 0.4321], ["Mg", 0.6307, 0.7503, 0.2105], ["Mg", 0.4549, 0.1762, 0.856], ["Mg", 0.0231, 0.8358, 0.5956], ["Mg", 0.448, 0.2271, 0.6219], ["Si", 0.6821, 0.2096, 0.0311], ["Si", 0.1157, 0.5387, 0.2631], ["Mg", 0.6224, 0.4625, 0.0958], ["Mg", 0.3825, 0.9652, 0.7762], ["O", 0.9844, 0.9947, 0.5725], ["Mg", 0.6487, 0.4228, 0.5506], ["Si", 0.7632, 0.857, 0.035], ["O", 0.8535, 0.9511, 0.087], ["Mg", 0.1672, 0.5054, 0.5175], ["O", 0.1164, 0.8894, 0.0976], ["O", 0.49, 0.8357, 0.258], ["Mg", 0.2913, 0.3377, 0.3226], ["O", 0.758, 0.5969, 0.9189], ["O", 0.5501, 0.9207, 0.7374], ["Si", 0.4878, 0.4577, 0.7199], ["O", 0.7812, 0.077, 0.7013], ["Mg", 0.5218, 0.9992, 0.0655], ["Mg", 0.2138, 0.2381, 0.6257], ["O", 0.0746, 0.2038, 0.7093], ["O", 0.6829, 0.7822, 0.3686], ["O", 0.9744, 0.6244, 0.0062], ["O", 0.5983, 0.1462, 0.1259], ["Mg", 0.0626, 0.9632, 0.2406], ["Mg", 0.1555, 0.7224, 0.0717], ["O", 0.1165, 0.0471, 0.3833], ["O", 0.6341, 0.8783, 0.0822], ["O", 0.2755, 0.8323, 0.3264], ["O", 0.1682, 0.4499, 0.3578], ["O", 0.6893, 0.1197, 0.9233], ["O", 0.186, 0.7118, 0.9049], ["O", 0.4933, 0.7882, 0.5455], ["Mg", 0.3755, 0.5774, 0.1438], ["Si", 0.5315, 0.4935, 0.3036], ["O", 0.8124, 0.2236, 0.0905], ["O", 0.6037, 0.3831, 0.2515], ["O", 0.6549, 0.3369, 0.9756], ["O", 0.8965, 0.7533, 0.527], ["Si", 0.362, 0.8475, 0.211], ["O", 0.0313, 0.3142, 0.0574], ["Si", 0.4127, 0.1439, 0.4148], ["O", 0.1899, 0.1339, 0.015], ["Mg", 0.3424, 0.1688, 0.1323], ["Mg", 0.0024, 0.9841, 0.0095], ["Si", 0.1097, 0.2049, 0.1108], ["O", 0.7458, 0.1513, 0.3307], ["Si", 0.5935, 0.854, 0.6235], ["Si", 0.8154, 0.2411, 0.4149], ["O", 0.8859, 0.6264, 0.7212], ["Mg", 0.1089, 0.4664, 0.9997], ["O", 0.7845, 0.5532, 0.5165], ["O", 0.4117, 0.2554, 0.0068], ["O", 0.4159, 0.1985, 0.2851], ["O", 0.263, 0.4225, 0.9425], ["O", 0.1211, 0.6718, 0.3191], ["O", 0.9367, 0.1783, 0.4556], ["O", 0.0745, 0.4868, 0.8338], ["Si", 0.2067, 0.735, 0.4103], ["O", 0.3547, 0.9793, 0.1549], ["Mg", 0.9032, 0.495, 0.396], ["Mg", 0.9168, 0.2321, 0.9462], ["Mg", 0.5928, 0.2199, 0.2829], ["Mg", 0.0193, 0.6436, 0.8353], ["O", 0.3239, 0.142, 0.731], ["O", 0.4196, 0.0201, 0.9329], ["O", 0.789, 0.729, 0.0996], ["Mg", 0.3708, 0.6964, 0.623], ["Mg", 0.5363, 0.8866, 0.4075], ["O", 0.3253, 0.7453, 0.1233], ["Mg", 0.7234, 0.2157, 0.7787], ["O", 0.8542, 0.3234, 0.8138], ["O", 0.6273, 0.483, 0.7289], ["Mg", 0.2429, 0.9615, 0.443], ["O", 0.4804, 0.3875, 0.6001], ["O", 0.1873, 0.4025, 0.6437], ["O", 0.7409, 0.276, 0.5288], ["Mg", 0.693, 0.9875, 0.8159], ["Si", 0.9895, 0.0491, 0.4439], ["O", 0.2047, 0.2503, 0.2015], ["Mg", 0.0204, 0.3669, 0.7303], ["O", 0.9838, 0.0898, 0.8843], ["O", 0.6816, 0.7488, 0.6483], ["Si", 0.3956, 0.3859, 0.9604], ["O", 0.5704, 0.1781, 0.7215], ["O", 0.7686, 0.8502, 0.8936], ["Si", 0.8917, 0.6226, 0.5819], ["O", 0.445, 0.3687, 0.8248], ["Mg", 0.8909, 0.375, 0.1728], ["Si", 0.19, 0.8134, 0.8075], ["Si", 0.8372, 0.6089, 0.0357], ["O", 0.7951, 0.4962, 0.1065], ["Mg", 0.8011, 0.8703, 0.4439], ["O", 0.1827, 0.553, 0.1383], ["O", 0.1941, 0.9466, 0.8582], ["Mg", 0.8405, 0.0836, 0.2001], ["Mg", 0.653, 0.6652, 0.4864], ["O", 0.1512, 0.8306, 0.4942], ["O", 0.4631, 0.4854, 0.0296], ["O", 0.5364, 0.1767, 0.4707], ["Mg", 0.7529, 0.7071, 0.7931], ["O", 0.0673, 0.7869, 0.7438], ["O", 0.4, 0.0055, 0.4274], ["O", 0.9138, 0.9706, 0.3494], ["O", 0.0011, 0.5463, 0.5321], ["Mg", 0.1564, 0.1187, 0.8376]]}, "structure_after_r2scan": {"lattice_angstrom": [[11.585, -0.018, 0.173], [-0.018, 11.446, 0.196], [0.173, 0.196, 11.551]], "sites_fractional": [["O", 0.9825, 0.5107, 0.2432], ["O", 0.2716, 0.6446, 0.4883], ["O", 0.3962, 0.5633, 0.7232], ["O", 0.3106, 0.2171, 0.485], ["Mg", 0.9453, 0.0933, 0.7155], ["O", 0.017, 0.1066, 0.1591], ["Mg", 0.6617, 0.1132, 0.5815], ["O", 0.8468, 0.3519, 0.3353], ["Mg", 0.2425, 0.4827, 0.7822], ["O", 0.3917, 0.4708, 0.2899], ["O", 0.5559, 0.5967, 0.2014], ["O", 0.6548, 0.947, 0.5274], ["Mg", 0.2652, 0.9728, 0.0105], ["O", 0.2988, 0.82, 0.7133], ["Mg", 0.7401, 0.4465, 0.8501], ["O", 0.5754, 0.5283, 0.4276], ["Mg", 0.6275, 0.751, 0.2121], ["Mg", 0.4522, 0.1779, 0.8567], ["Mg", 0.0157, 0.8348, 0.6011], ["Mg", 0.45, 0.226, 0.6229], ["Si", 0.6839, 0.2095, 0.032], ["Si", 0.1156, 0.5377, 0.2617], ["Mg", 0.6209, 0.4631, 0.093], ["Mg", 0.3815, 0.9668, 0.7739], ["O", 0.9888, 0.9979, 0.5759], ["Mg", 0.6502, 0.4214, 0.5464], ["Si", 0.7621, 0.8591, 0.0344], ["O", 0.8518, 0.9505, 0.0875], ["Mg", 0.1668, 0.5043, 0.5132], ["O", 0.1209, 0.8902, 0.0993], ["O", 0.4857, 0.8344, 0.2654], ["Mg", 0.2884, 0.3333, 0.322], ["O", 0.7526, 0.5968, 0.9217], ["O", 0.5475, 0.9173, 0.7349], ["Si", 0.4908, 0.4583, 0.719], ["O", 0.7811, 0.077, 0.7019], ["Mg", 0.5252, 0.005, 0.0604], ["Mg", 0.2154, 0.2413, 0.626], ["O", 0.0737, 0.2068, 0.7077], ["O", 0.684, 0.7842, 0.3657], ["O", 0.9695, 0.6194, 0.0015], ["O", 0.5989, 0.1457, 0.1302], ["Mg", 0.0734, 0.962, 0.2452], ["Mg", 0.1654, 0.7261, 0.0718], ["O", 0.121, 0.0507, 0.3841], ["O", 0.6325, 0.8802, 0.0829], ["O", 0.2665, 0.8393, 0.3242], ["O", 0.1648, 0.4454, 0.357], ["O", 0.6859, 0.1199, 0.9255], ["O", 0.1905, 0.7111, 0.9049], ["O", 0.4998, 0.7829, 0.5462], ["Mg", 0.3787, 0.579, 0.1449], ["Si", 0.5299, 0.4927, 0.3032], ["O", 0.8135, 0.2209, 0.0883], ["O", 0.6, 0.3815, 0.2519], ["O", 0.6577, 0.339, 0.9756], ["O", 0.8976, 0.7505, 0.525], ["Si", 0.3621, 0.8504, 0.2131], ["O", 0.0322, 0.3155, 0.0562], ["Si", 0.411, 0.1418, 0.4193], ["O", 0.1894, 0.1355, 0.0115], ["Mg", 0.344, 0.1661, 0.1394], ["Mg", 0.0045, 0.9844, 0.0152], ["Si", 0.1114, 0.2057, 0.1089], ["O", 0.7463, 0.1469, 0.3337], ["Si", 0.5952, 0.8513, 0.6233], ["Si", 0.8138, 0.2386, 0.4135], ["O", 0.8842, 0.6228, 0.7214], ["Mg", 0.1097, 0.4713, 0.9985], ["O", 0.7824, 0.5518, 0.5173], ["O", 0.4121, 0.253, 0.0098], ["O", 0.4156, 0.1954, 0.2879], ["O", 0.2633, 0.4214, 0.9423], ["O", 0.1198, 0.6694, 0.32], ["O", 0.937, 0.1803, 0.4511], ["O", 0.0772, 0.4874, 0.8313], ["Si", 0.2011, 0.7353, 0.4087], ["O", 0.3569, 0.9833, 0.154], ["Mg", 0.9017, 0.4936, 0.3949], ["Mg", 0.9198, 0.2341, 0.9439], ["Mg", 0.5938, 0.217, 0.2852], ["Mg", 0.0162, 0.642, 0.8338], ["O", 0.3232, 0.1456, 0.7318], ["O", 0.4233, 0.0176, 0.929], ["O", 0.787, 0.7285, 0.098], ["Mg", 0.3682, 0.697, 0.6185], ["Mg", 0.5386, 0.8893, 0.4078], ["O", 0.3298, 0.7494, 0.1256], ["Mg", 0.7235, 0.2174, 0.7756], ["O", 0.8556, 0.3246, 0.8094], ["O", 0.6295, 0.483, 0.7256], ["Mg", 0.2387, 0.96, 0.4533], ["O", 0.4837, 0.3876, 0.6017], ["O", 0.1925, 0.4059, 0.6434], ["O", 0.7388, 0.2724, 0.5284], ["Mg", 0.6829, 0.9899, 0.8162], ["Si", 0.9926, 0.0514, 0.4446], ["O", 0.2046, 0.2492, 0.1988], ["Mg", 0.0225, 0.3726, 0.7255], ["O", 0.9849, 0.0895, 0.8863], ["O", 0.6852, 0.7482, 0.6496], ["Si", 0.3952, 0.3855, 0.9621], ["O", 0.5704, 0.1742, 0.723], ["O", 0.7668, 0.8538, 0.893], ["Si", 0.889, 0.6178, 0.5817], ["O", 0.4476, 0.3677, 0.8268], ["Mg", 0.892, 0.375, 0.1714], ["Si", 0.1895, 0.8156, 0.8067], ["Si", 0.8329, 0.6078, 0.0356], ["O", 0.7918, 0.4945, 0.1114], ["Mg", 0.8021, 0.8679, 0.4398], ["O", 0.1854, 0.5551, 0.1369], ["O", 0.1999, 0.9475, 0.8579], ["Mg", 0.8435, 0.0802, 0.2021], ["Mg", 0.6492, 0.665, 0.4869], ["O", 0.1417, 0.8256, 0.4945], ["O", 0.4611, 0.4848, 0.0291], ["O", 0.5342, 0.1734, 0.4725], ["Mg", 0.7538, 0.7114, 0.7952], ["O", 0.0639, 0.7935, 0.7511], ["O", 0.397, 0.0018, 0.4368], ["O", 0.92, 0.9708, 0.3533], ["O", 0.9972, 0.537, 0.5345], ["Mg", 0.1556, 0.1199, 0.8362]]}, "run_times": ["r²SCAN and HSE06 on the channel's crystal in our DFT code (4 atoms): 11 s on 16 vCPUs (Intel Xeon).", "melt, quench and vibrations of the glass with PET-MAD, 6 runs (124 atoms): 2,793 to 3,827 s each on 4 vCPUs (AMD EPYC).", "r²SCAN relaxation of the glass in our DFT code, 6 runs (124 atoms): 147 to 289 s each on 16 vCPUs (AMD EPYC, Intel Xeon).", "levels of the glass in our DFT code, once with HSE06 and twice with dielectric-dependent PBE0, 6 runs (124 atoms): 283 to 440 s each on 16 vCPUs (AMD EPYC, Intel Xeon).", "melt and quench of the insulator on the channel with PET-MAD, 10 runs (308 atoms): 787 to 2,483 s each on 16 vCPUs (AMD EPYC, Intel Xeon).", "r²SCAN relaxation of the stack in our DFT code, 10 runs (398 atoms): 310 to 1,416 s each on 16 vCPUs (AMD EPYC, Intel Xeon)."]}